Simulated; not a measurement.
{"formula": "V3W4Mo", "space_group": "P4/mmm", "property": "electric field gradients and quadrupole couplings", "method": {"name": "r²SCAN", "program": "dft", "known_error": "In our tests on 74 crystals, 83 quadrupole couplings of various elements lay typically 10% from the measured ones, and within 25% four times in five, though small ones can be far off."}, "notes": ["The gradients are for atoms at rest. Vzz is the tensor's principal value of largest size. A coupling is the size of eQVzz/h, for the isotope's tabulated quadrupole moment Q (Stone, IAEA, INDC(NDS)-0833, 2021). A site's number counts its element's sites in the structure's order.", "Spin–orbit coupling is left out, which can move the gradients at and beside W. In our tests it moved some heavy elements' by next to nothing, and Bi's in Bi₂Se₃ by over half.", "We haven't compared a gradient at W1 and W2 with measurement, so the known error doesn't cover it."], "caution": "Some of these results are doubtful; see the notes after them.", "structure": {"cell": {"a": 3.091, "c": 12.357}, "sites": [["V", "1a", 0, 0, 0], ["V", "2g", 0, 0, 0.247], ["W", "2h", 0.5, 0.5, 0.1238], ["W", "2h", 0.5, 0.5, 0.3712], ["Mo", "1b", 0, 0, 0.5]], "relaxed_in": "r²SCAN", "starting_structure": "a calculated one from the Alexandria database"}, "values": {"sites": {"V1": {"Vzz_1e21_V_per_m2": -0.1, "asymmetry": 0.0, "Vzz_axis": "along c", "isotope": "51V", "quadrupole_coupling_size_MHz": 0.12, "highest_NQR_line_MHz": 0.026}, "V2": {"Vzz_1e21_V_per_m2": 0.09, "asymmetry": 0.0, "Vzz_axis": "along c", "isotope": "51V", "quadrupole_coupling_size_MHz": 0.116, "highest_NQR_line_MHz": 0.025}, "W1": {"Vzz_1e21_V_per_m2": -1.95, "asymmetry": 0.0}, "W2": {"Vzz_1e21_V_per_m2": 1.43, "asymmetry": 0.0}, "Mo": {"Vzz_1e21_V_per_m2": 0.28, "asymmetry": 0.0, "isotope": "95Mo", "quadrupole_coupling_size_MHz": 0.147, "highest_NQR_line_MHz": 0.044}}}, "ground_state": {"method": "r²SCAN", "program": "dft", "energy_above_hull_meV_per_atom": 20, "magnetic_order": "none"}, "notes_on_the_results": {"notes": ["At V1, a coarser mesh of k-points changes the gradient by 7%.", "At V2, a coarser mesh of k-points changes the gradient by 6%.", "By Löwdin's projections, V1's d orbitals hold 3.97 electrons, and dxy + dx²−y² − (dxz + dyz)/2 − dz² is 0.00, with z along the axis of Vzz; V2's d orbitals hold 3.96 electrons, and dxy + dx²−y² − (dxz + dyz)/2 − dz² is −0.01, with z along the axis of Vzz. These counts move charge from anions to cations, so they compare only between sites with like neighbours, and to about 0.03 electron. A positive imbalance makes Vzz more positive, but uneven p orbitals, which aren't counted, often outweigh it.", "At W1, W2 and Mo, a coarser mesh of k-points may change the gradient by up to a quarter, or by 0.04 × 10²¹ V/m² where it is small."]}, "run_times": {"this_property": ["r²SCAN single point with electric field gradients (8 atoms, 3,380 k-points): 15 s on 16 vCPUs (AMD EPYC).", "r²SCAN single point with electric field gradients (8 atoms, 1,734 k-points): 29 s on 4 vCPUs (AMD EPYC).", "r²SCAN single point (8 atoms, 726 k-points): 18 s on 4 vCPUs (AMD EPYC).", "Together these used 7.1 vCPU-minutes."]}}